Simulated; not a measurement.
{"defect": "interstitial O", "place": "6.3 Å into the monoclinic HfO₂ from interface 1, monoclinic HfO₂(001) under amorphous SiO₂", "stack": "monoclinic HfO₂(001) on amorphous SiO₂", "series": ["interstitial O in a stack of monoclinic HfO₂(001) on amorphous SiO₂, by its depth at interface 1, monoclinic HfO₂(001) under amorphous SiO₂", "interstitial O beside site 52 in a stack of monoclinic HfO₂(001) on amorphous SiO₂, and in stacks of the same bonding, by the share of Zr among Hf and Zr"], "model": "The clean cell has 267 atoms and is 11.5 × 11.6 Å in the plane. It repeats 13 Å of monoclinic HfO₂ and 14 Å of amorphous SiO₂, with no vacuum. The periodic stack has 13 Å of monoclinic HfO₂(001), at its own lattice, and 14 Å of amorphous SiO₂, with two abrupt interfaces and no hydrogen. The glass was melted and quenched between the crystal's faces, with springs to keep the crystal whole, on the learned potential NEP89, and then annealed on the learned potential PET-MAD, while a restraint kept the layers from polarising along the normal. This one was chosen from 8 that r²SCAN relaxed, by their energies, gaps, built-in fields and odd coordinations. r²SCAN aged it by keeping whichever of 377 local disturbances lowered it, and relaxed its atoms and its period. It is one model of many possible local structures.", "method": "Plane-wave PAW DFT in our DFT code, with waves that fade out about a cutoff of 510 eV and end at 561, the one k-point (¼, ¼, ¼) and 0.01 eV of Gaussian smearing. The meta-GGA r²SCAN and the screened hybrid HSE06 each relaxed all the atoms, at a fixed lattice. The learned potential PET-MAD, which knows no charge, relaxed 76 starts near this site and proposed 32 forms. Rough neutral single points, and then the relaxed states' orbitals, suggested which charges could be stable with the Fermi level between about -0.3 and 5.9 eV on HSE06's scale below. No charge past ±4 was tried, nor past ±2 in a cell that differs from the clean one only by an O atom or an added H. r²SCAN relaxed the likeliest forms, and some that were built by rule, with the charge +2, +1, 0, −1 or −2. In each charge that it held, it also relaxed any new form among the lowest two that another learned potential found from those forms and 32 or more distortions. That search had two rounds, whose starts and forms are counted together, repeats included. The second had more and other distortions, and handed up to twice as many forms to r²SCAN. In the end each charge's Gaussian was moved across the layers from the defect's centre, by its fitted dipole over that charge and by 4 Å at most. The dipole was fitted again there, and that correction is the one used unless it gave a lower energy. The forms were then ranked again. HSE06 relaxed the lowest of them and further starts, with the charge +2, +1, 0, −1 or −2. Each charge's lowest state was then solved again, in every functional, with a free spin and a search for lower electronic states. A charge counts only if it stays at the defect. Its periodic images are removed by this study's own solution of Komsa and Pasquarello's model, with a Gaussian charge and a fitted dipole between layers of calculated permittivity, lined up at the far atoms. As a check, HSE06 relaxed each state again in a cell of twice the area, without that search. A layer's band edges are calculated apart, in the same functional on a k-mesh, and lined up by the potential at its inner atoms. They are the bulk material's, and lack a thin layer's confinement, though a monolayer's are those of the lone sheet. A crystal's have r²SCAN's shift from spin–orbit coupling, which nothing else has, and a glass's lie in the tails of its bands. No energy has vibrations or temperature.", "known_errors": "Against 10 measured levels of dangling bonds at Si and SiC under SiO₂, HSE06 was 0.58 eV off on average (28% of the gap). That failed our check, as it did no better between like cases than predicting no change. On Si its +1/0 levels were on average 0.31 eV too low (28%), and its 0/−1 levels 0.13 eV too high (12%). On SiC those of a C adatom over a second-layer C, which may not be the measured centre, were 2.01 eV too high (62%). Against 46 measured levels of main-group defects in bulk crystals, placed in the middle of such stacks' channels, HSE06 gave a value for 43, and was 0.13 eV off on average (7% of the gap). That missed our marks, but beat predicting no change between like cases. Against 24 measured levels of transition metals placed likewise, HSE06 was 0.18 eV off on average (13% of the gap). That passed our check. Against 9 measured levels in insulators, which are less surely assigned, HSE06 gave a value for 7, and was 0.54 eV off on average (8% of the insulator's calculated gap), mostly too low. That missed our marks, but beat predicting no change between like cases. Against 36 measured valence offsets at insulators, HSE06 was 0.73 eV off on average (36% of their size), mostly too low. That missed our marks, but beat predicting no change between like cases. HSE06's isotropic hyperfine couplings were a median of 22% from 9 measured ones. That missed our marks, but beat predicting no change between like cases. This stack's HSE06 barrier for holes from monoclinic HfO₂ into amorphous SiO₂, as a mean over its interfaces, is 0.44 eV (43%) under the median of 2 laboratories' measurements. A 4×4 k-mesh moved r²SCAN's formation energies of seven defects by up to 0.03 eV (about 1%) in a stack on Si that is 12 Å wide, and a Si vacancy's by 0.18 eV (about 5%) in one of 11 Å. The search for forms had one round unless the method says two, and it can miss a lower one, above all in a glass. After one round, a harder search put some charge over 0.1 eV lower in r²SCAN in 18 of 70 random defects, by 0.55 eV on average (19% of those formation energies) and up to 1.3. After two, a third round did so in 8 of 50 others, by 0.47 eV on average (23% of those formation energies) and up to 1.0. A state with fewer than two unpaired electrons had our DFT code's light search for lower electronic states, and its standard one lowered none of 180 such states. In 139 defects, VASP's r²SCAN levels on the same structures differed by 0.02 eV on average (0.8% of the first layer's HSE06 gap).", "notes": ["In HSE06's charge +2 two separate pairs of anions have bonded to each other (O52–O268 and O92–O241). A neutral interstitial makes one such peroxide, and the second takes the two holes. A level that makes it may be the stack's own, and the search reaches it beside only some defects.", "In HSE06's charge −2 the added atom has displaced one of the stack's own, which leaves O59 as the interstitial. The place given is that one's, but the near atoms are centred on the added atom.", "In charge −2 it lies 4.6 Å into the monoclinic HfO₂ from interface 2, monoclinic HfO₂(001) over amorphous SiO₂."], "conventions": "Edges, levels and orbitals count from each functional's own valence edge of monoclinic HfO₂, where that layer comes nearest to the defect. A formation energy has the Fermi level there, and exchanges atoms with O₂ molecules. Atoms keep their numbers in the clean stack. The near atoms' places count from the defect's centre, with z across the layers. Each is at its periodic image nearest that, so a bond may cross the cell's edge. An IAO charge is an atom's charge in our DFT code's intrinsic atomic orbitals. A distortion includes any shift of whole layers against each other, which so small a cell can exaggerate.", "band_edges_eV": {"HSE06": {"monoclinic HfO₂": {"valence": 0.0, "conduction": 5.68}, "amorphous SiO₂": {"valence": -0.56, "conduction": 6.91}}, "HISS": {"monoclinic HfO₂": {"valence": 0.0, "conduction": 6.51}, "amorphous SiO₂": {"valence": -0.64, "conduction": 7.9}}, "TASK": {"monoclinic HfO₂": {"valence": 0.0, "conduction": 5.51}, "amorphous SiO₂": {"valence": -0.49, "conduction": 8.01}}, "r²SCAN": {"monoclinic HfO₂": {"valence": 0.0, "conduction": 4.58}, "amorphous SiO₂": {"valence": -0.47, "conduction": 5.9}}, "G₀W₀ from HSE06, in the bulk crystal, on HSE06's scale, with no like correction to the defect's levels": {"known_error": "G₀W₀'s edges aren't shown to be better than the hybrids'. It has no vertex terms or vibrations, its gap of Si is 1.41 eV, or 26% over the 1.12 measured at room temperature, and a start from r²SCAN made seven crystals' gaps 6 to 15% narrower.", "monoclinic HfO₂": {"valence": -0.84, "conduction": 5.76}}}, "lowest held charges as the Fermi level rises through the gap of monoclinic HfO₂": {"HSE06": ["+2", "0", "−2"], "HISS": ["+2", "0", "−2"], "TASK": ["+2", "0", "−2"], "r²SCAN": ["+2", "0", "−2"]}, "charge_transition_levels": [{"charges": "+2/+1", "eV": {"HSE06": 1.62, "TASK": 0.65, "r²SCAN": 0.63}, "against monoclinic HfO₂": {"in the gap": ["HSE06", "TASK", "r²SCAN"]}, "in_HSE06": {"both_charges_can_be_the_lowest": false, "mass_weighted_distortion_angstrom_root_u": 4.9, "note": "The two charges differ in their bonds, so the distortion and any relaxation energy include that rebonding, which may have a barrier.", "from the edges of monoclinic HfO₂, eV": {"over_valence": 1.62, "under_conduction": 4.06}, "from the edges of amorphous SiO₂, eV": {"over_valence": 2.18, "under_conduction": 5.29}, "eV in a cell of twice the area": 1.62}}, {"charges": "+2/0", "eV": {"HSE06": 1.36, "HISS": 1.89, "TASK": 0.51, "r²SCAN": 0.56}, "against monoclinic HfO₂": {"in the gap": ["HSE06", "HISS", "TASK", "r²SCAN"]}, "in_HSE06": {"both_charges_can_be_the_lowest": true, "mass_weighted_distortion_angstrom_root_u": 9.9, "note": "The two charges differ in their bonds, so the distortion and any relaxation energy include that rebonding, which may have a barrier.", "from the edges of monoclinic HfO₂, eV": {"over_valence": 1.36, "under_conduction": 4.32}, "from the edges of amorphous SiO₂, eV": {"over_valence": 1.92, "under_conduction": 5.55}, "eV in a cell of twice the area": 1.36}}, {"charges": "+1/0", "eV": {"HSE06": 1.1, "TASK": 0.36, "r²SCAN": 0.48}, "against monoclinic HfO₂": {"in the gap": ["HSE06", "TASK", "r²SCAN"]}, "in_HSE06": {"both_charges_can_be_the_lowest": false, "mass_weighted_distortion_angstrom_root_u": 6.0, "note": "The two charges differ in their bonds, so the distortion and any relaxation energy include that rebonding, which may have a barrier.", "from the edges of monoclinic HfO₂, eV": {"over_valence": 1.1, "under_conduction": 4.59}, "from the edges of amorphous SiO₂, eV": {"over_valence": 1.66, "under_conduction": 5.81}, "eV in a cell of twice the area": 1.09}}, {"charges": "0/−1", "eV": {"HSE06": 2.61, "HISS": 3.23, "TASK": 1.84, "r²SCAN": 1.64}, "against monoclinic HfO₂": {"in the gap": ["HSE06", "HISS", "TASK", "r²SCAN"]}, "in_HSE06": {"both_charges_can_be_the_lowest": false, "mass_weighted_distortion_angstrom_root_u": 12.7, "note": "The two charges differ in their bonds, so the distortion and any relaxation energy include that rebonding, which may have a barrier.", "from the edges of monoclinic HfO₂, eV": {"over_valence": 2.61, "under_conduction": 3.07}, "from the edges of amorphous SiO₂, eV": {"over_valence": 3.17, "under_conduction": 4.3}, "eV in a cell of twice the area": 2.59}}, {"charges": "0/−2", "eV": {"HSE06": 2.3, "HISS": 2.87, "TASK": 1.58, "r²SCAN": 1.48}, "against monoclinic HfO₂": {"in the gap": ["HSE06", "HISS", "TASK", "r²SCAN"]}, "in_HSE06": {"both_charges_can_be_the_lowest": true, "mass_weighted_distortion_angstrom_root_u": 16.5, "note": "The two charges differ in their bonds, so the distortion and any relaxation energy include that rebonding, which may have a barrier.", "from the edges of monoclinic HfO₂, eV": {"over_valence": 2.3, "under_conduction": 3.38}, "from the edges of amorphous SiO₂, eV": {"over_valence": 2.87, "under_conduction": 4.6}, "eV in a cell of twice the area": 2.3}}, {"charges": "−1/−2", "eV": {"HSE06": 2.0, "HISS": 2.51, "TASK": 1.33, "r²SCAN": 1.31}, "against monoclinic HfO₂": {"in the gap": ["HSE06", "HISS", "TASK", "r²SCAN"]}, "in_HSE06": {"both_charges_can_be_the_lowest": false, "mass_weighted_distortion_angstrom_root_u": 7.0, "note": "The two charges differ in their bonds, so the distortion and any relaxation energy include that rebonding, which may have a barrier.", "from the edges of monoclinic HfO₂, eV": {"over_valence": 2.0, "under_conduction": 3.68}, "from the edges of amorphous SiO₂, eV": {"over_valence": 2.57, "under_conduction": 4.91}, "at the fixed atoms of charge −1": {"vertical_level_eV": 3.97, "relaxation_energy_eV": 1.97}, "at the fixed atoms of charge −2": {"vertical_level_eV": 0.4, "relaxation_energy_eV": 1.6}, "eV in a cell of twice the area": 2.01}}], "U = E(q+1) + E(q−1) − 2E(q), in eV, by q": {"+1": {"HSE06": -0.53, "TASK": -0.29, "r²SCAN": -0.15}, "0": {"HSE06": 1.51, "TASK": 1.48, "r²SCAN": 1.16}, "−1": {"HSE06": -0.6, "HISS": -0.72, "TASK": -0.51, "r²SCAN": -0.32}}, "charge_states": [{"charge": "+2", "formation_energy_eV": {"HSE06": -0.91, "HISS": -1.94, "r²SCAN": 0.48}, "in_HSE06": {"net_spin_moment_mu_B": 0, "atoms": [{"atom": "O268", "bonds_angstrom": {"O52": 1.448, "Hf27": 2.169, "Hf23": 2.195, "Hf33": 2.213}, "bond_angles_degrees": [70.7, 75.7, 104.6, 109.6, 114.9, 145.6], "iao_charge": -0.38}, {"atom": "Hf27", "bonds_angstrom": {"O53": 2.025, "O67": 2.065, "O64": 2.122, "O74": 2.148, "O268": 2.169, "O89": 2.211, "O73": 2.236}, "iao_charge": 1.53, "iao_charge_in_the_clean_stack": 1.55}, {"atom": "O52", "bonds_angstrom": {"O268": 1.448, "Hf33": 2.207, "Hf23": 2.313, "Hf36": 2.507}, "bond_angles_degrees": [66.9, 71.1, 105.7, 113.9, 130.4, 140.1], "iao_charge": -0.42, "iao_charge_in_the_clean_stack": -0.76}], "new_bonds_angstrom": {"Hf23–O268": 2.2, "Hf27–O268": 2.17, "Hf33–O268": 2.21, "Hf36–O52": 2.51, "O52–O268": 1.45, "O92–O241": 1.45}, "broken_bonds_angstrom": {"Hf27–O52": 3.07}, "largest_move_of_a_host_atom_angstrom": {"within 5 Å": 1.36, "beyond": 0.39}, "included_correction_for_periodic_images_eV": 0.17, "near_atoms_angstrom": {"O268": [0.52, 0.24, 0.38], "O52": [1.06, 1.12, 1.4], "O53": [-0.18, -2.17, -0.63], "Hf23": [0.12, 2.25, -0.39], "Hf27": [1.63, -1.61, 0.09], "Hf33": [-0.58, -0.07, 2.28], "O82": [0.5, 1.21, -2.17], "O79": [-1.42, 1.69, 1.25], "O70": [-2.14, -0.85, 1.12], "O89": [0.5, -1.79, 1.98], "O69": [-1.78, 1.92, -1.32], "O76": [-2.51, -0.56, -1.5], "O64": [2.8, -0.47, -1.27], "Hf29": [-3.05, 0.86, 0.05], "Hf13": [-1.31, 0.55, -2.93], "Hf24": [-2.22, -2.45, -0.32], "O99": [-0.28, -1.23, -3.19], "O73": [3.17, -0.66, 1.41], "O74": [2.07, -2.92, -1.55], "O67": [2.44, -3.21, 1.11], "Hf36": [3.21, 1.0, 2.68]}}, "change of HSE06's formation energy in a cell of twice the area, eV": 0.0, "higher_forms_without_the_electronic_search": {"r²SCAN": [{"eV_higher": 0.36, "net_spin_moment_mu_B": 0, "new_bonds_angstrom": {"Hf23–O268": 2.08, "Hf27–O268": 2.06, "Hf33–O268": 2.09, "Hf36–O52": 2.1, "O52–O88": 1.48, "O92–O241": 1.49}, "broken_bonds_angstrom": {"Hf27–O52": 3.65, "Hf33–O52": 3.05}}, {"eV_higher": 0.72, "net_spin_moment_mu_B": 0, "new_bonds_angstrom": {"Hf23–O268": 2.58, "Hf36–O268": 2.3, "O88–O268": 1.44, "O92–O268": 1.52}}]}}, {"charge": "+1", "formation_energy_eV": {"HSE06": 0.71, "r²SCAN": 1.11}, "in_HSE06": {"net_spin_moment_mu_B": 1, "atoms": [{"atom": "O268", "bonds_angstrom": {"O52": 1.452, "Hf27": 2.16, "Hf33": 2.217, "Hf23": 2.229}, "bond_angles_degrees": [68.0, 72.9, 103.8, 108.6, 108.9, 144.4], "iao_charge": -0.39}, {"atom": "O241", "bonds_angstrom": {"Hf42": 2.042, "Hf47": 2.082}, "bond_angles_degrees": [155.1], "iao_charge": -0.47, "iao_charge_in_the_clean_stack": -0.69}, {"atom": "Hf27", "bonds_angstrom": {"O53": 2.035, "O67": 2.073, "O64": 2.129, "O74": 2.151, "O268": 2.16, "O89": 2.194, "O73": 2.234}, "iao_charge": 1.54, "iao_charge_in_the_clean_stack": 1.55}, {"atom": "O52", "bonds_angstrom": {"O268": 1.452, "Hf23": 2.158, "Hf33": 2.265, "Hf36": 2.589}, "bond_angles_degrees": [69.3, 73.3, 102.9, 109.4, 134.1, 144.4], "iao_charge": -0.4, "iao_charge_in_the_clean_stack": -0.76}], "new_bonds_angstrom": {"Hf23–O268": 2.23, "Hf27–O268": 2.16, "Hf33–O268": 2.22, "Hf36–O52": 2.59, "O52–O268": 1.45}, "broken_bonds_angstrom": {"Hf27–O52": 2.97}, "largest_move_of_a_host_atom_angstrom": {"within 5 Å": 1.19, "beyond": 0.18}, "hirshfeld_spins": {"O241": 0.67, "O92": 0.24}, "hyperfine_couplings_MHz": [{"atom": "O241", "isotope": "O-17", "isotropic": -46.5, "principal_values": [-272.7, 65.0, 68.1]}, {"atom": "O92", "isotope": "O-17", "isotropic": -63.2, "principal_values": [-151.2, -19.7, -18.8]}, {"atom": "O245", "isotope": "O-17", "isotropic": -10.5, "principal_values": [-28.8, -1.4, -1.2]}, {"atom": "Hf42", "isotope": "Hf-177", "isotropic": -23.9, "principal_values": [-24.5, -24.0, -23.1]}], "included_correction_for_periodic_images_eV": 0.04, "near_atoms_angstrom": {"O268": [0.4, 0.17, 0.28], "O52": [1.08, 1.13, 1.14], "Hf27": [1.63, -1.59, 0.09], "O53": [-0.18, -2.21, -0.63], "Hf23": [0.12, 2.27, -0.43], "Hf33": [-0.5, -0.02, 2.29], "O79": [-1.41, 1.7, 1.25], "O70": [-2.15, -0.85, 1.12], "O82": [0.5, 1.25, -2.22], "O89": [0.53, -1.78, 1.98], "O69": [-1.79, 1.93, -1.34], "O76": [-2.5, -0.55, -1.5], "O64": [2.79, -0.45, -1.28], "Hf29": [-3.04, 0.86, 0.07], "Hf13": [-1.32, 0.56, -2.93], "Hf24": [-2.22, -2.43, -0.3], "O99": [-0.27, -1.21, -3.18], "O73": [3.18, -0.66, 1.4], "O74": [2.08, -2.91, -1.55], "O67": [2.44, -3.21, 1.11], "Hf36": [3.14, 1.0, 2.69], "Hf42": [0.84, 1.76, 4.94], "O241": [1.32, -0.1, 5.65], "Hf47": [2.33, -1.92, 5.64]}}, "change of HSE06's formation energy in a cell of twice the area, eV": 0.0, "higher_forms_without_the_electronic_search": {"r²SCAN": [{"eV_higher": 0.07, "net_spin_moment_mu_B": 1, "new_bonds_angstrom": {"Hf23–O268": 2.17, "Hf36–O268": 2.54, "O52–O268": 1.41}}, {"eV_higher": 0.33, "net_spin_moment_mu_B": 1, "new_bonds_angstrom": {"Hf23–O268": 2.35, "Hf33–O268": 2.14, "Hf36–O268": 2.25, "O92–O241": 1.49}}]}}, {"charge": "0", "formation_energy_eV": {"HSE06": 1.8, "HISS": 1.83, "r²SCAN": 1.59}, "in_HSE06": {"net_spin_moment_mu_B": 0, "atoms": [{"atom": "O268", "bonds_angstrom": {"O52": 1.453, "Hf27": 2.153, "Hf23": 2.31, "Hf33": 2.318}, "bond_angles_degrees": [64.8, 70.4, 79.4, 96.9, 101.5, 130.5], "iao_charge": -0.4}], "new_bonds_angstrom": {"Hf23–O268": 2.31, "Hf27–O268": 2.15, "Hf33–O268": 2.32, "O52–O268": 1.45}, "largest_move_of_a_host_atom_angstrom": {"within 5 Å": 0.69, "beyond": 0.16}, "included_correction_for_periodic_images_eV": 0.0, "near_atoms_angstrom": {"O268": [0.0, 0.0, 0.0], "O52": [1.03, 0.73, 0.72], "Hf27": [1.56, -1.49, 0.08], "Hf23": [0.11, 2.26, -0.46], "Hf33": [-0.49, 0.02, 2.26], "O53": [-0.19, -2.38, -0.6], "O79": [-1.36, 1.72, 1.24], "O70": [-2.21, -0.87, 1.12], "O82": [0.5, 1.3, -2.27], "O89": [0.53, -1.73, 1.96], "O76": [-2.5, -0.55, -1.51], "O69": [-1.81, 1.94, -1.36], "O64": [2.78, -0.4, -1.3], "Hf29": [-3.04, 0.85, 0.07], "Hf13": [-1.32, 0.55, -2.93], "Hf24": [-2.23, -2.45, -0.3], "O99": [-0.24, -1.2, -3.14]}}, "change of HSE06's formation energy in a cell of twice the area, eV": 0.0, "higher_forms_without_the_electronic_search": {"r²SCAN": [{"eV_higher": 0.06, "net_spin_moment_mu_B": 0, "new_bonds_angstrom": {"Hf23–O268": 2.36, "Hf36–O268": 2.09, "O88–O268": 1.48}}]}}, {"charge": "−1", "formation_energy_eV": {"HSE06": 4.41, "HISS": 5.06, "r²SCAN": 3.23}, "in_HSE06": {"net_spin_moment_mu_B": 1, "atoms": [{"atom": "O268", "bonds_angstrom": {"Hf23": 2.081, "Hf26": 2.114, "Hf17": 2.193}, "bond_angles_degrees": [100.8, 102.6, 139.2], "iao_charge": -0.61}, {"atom": "O59", "bonds_angstrom": {"Hf26": 2.12, "Hf17": 2.187, "Hf12": 2.231}, "bond_angles_degrees": [100.8, 104.6, 154.5], "iao_charge": -0.56, "iao_charge_in_the_clean_stack": -0.75}, {"atom": "Hf23", "bonds_angstrom": {"O52": 2.06, "O268": 2.081, "O82": 2.091, "O69": 2.117, "O61": 2.128, "O79": 2.202, "O77": 2.323}, "iao_charge": 1.54, "iao_charge_in_the_clean_stack": 1.55}], "new_bonds_angstrom": {"Hf12–O59": 2.23, "Hf17–O268": 2.19, "Hf23–O268": 2.08, "Hf26–O268": 2.11}, "broken_bonds_angstrom": {"Hf23–O59": 3.19}, "largest_move_of_a_host_atom_angstrom": {"within 5 Å": 1.49, "beyond": 0.41}, "hirshfeld_spins": {"O59": 0.52, "O268": 0.39}, "hyperfine_couplings_MHz": [{"atom": "O59", "isotope": "O-17", "isotropic": -62.2, "principal_values": [-249.8, 31.1, 32.0]}, {"atom": "O268", "isotope": "O-17", "isotropic": -53.9, "principal_values": [-195.4, 16.6, 17.2]}, {"atom": "O90", "isotope": "O-17", "isotropic": -10.4, "principal_values": [-25.1, -3.1, -3.0]}, {"atom": "O52", "isotope": "O-17", "isotropic": -6.0, "principal_values": [-12.4, -3.0, -2.8]}], "localised_orbitals": [{"eV": 3.68, "spin": "down", "filling": 0.0, "share_on_the_near_atoms": 0.88, "largest_shares": {"O59": 0.46, "O268": 0.34}}], "included_correction_for_periodic_images_eV": 0.02, "near_atoms_angstrom": {"O52": [0.43, 0.25, 0.41], "Hf27": [1.53, -1.45, 0.1], "Hf23": [0.05, 2.13, -0.33], "Hf33": [-0.51, -0.01, 2.27], "O53": [-0.21, -2.24, -0.61], "O79": [-1.4, 1.73, 1.27], "O82": [0.48, 1.26, -2.19], "O70": [-2.19, -0.85, 1.1], "O89": [0.5, -1.77, 2.03], "O69": [-1.81, 1.9, -1.31], "O268": [2.13, 2.03, -0.44], "O76": [-2.52, -0.56, -1.51], "O64": [2.78, -0.45, -1.32], "Hf29": [-3.08, 0.84, 0.07], "Hf13": [-1.31, 0.53, -2.92], "Hf24": [-2.23, -2.45, -0.3], "O99": [-0.26, -1.23, -3.17], "Hf17": [2.48, 1.57, -2.56], "O61": [0.18, 3.8, 0.98], "O77": [-0.19, 4.04, -1.64], "O59": [2.56, 3.57, -1.68], "Hf26": [3.82, 3.23, -0.01], "Hf12": [1.24, 4.81, -2.99]}}, "change of HSE06's formation energy in a cell of twice the area, eV": -0.02, "higher_forms_without_the_electronic_search": {"r²SCAN": [{"eV_higher": 0.2, "net_spin_moment_mu_B": 1, "new_bonds_angstrom": {"Hf12–O59": 2.74, "Hf23–O268": 2.2, "Hf26–O268": 2.3, "Hf36–O268": 2.15}}, {"eV_higher": 0.31, "net_spin_moment_mu_B": 1, "new_bonds_angstrom": {"Hf13–O52": 2.2, "Hf23–O268": 2.13, "Hf27–O268": 2.13, "Hf33–O268": 2.15, "Hf36–O268": 2.63}, "broken_bonds_angstrom": {"Hf33–O52": 3.48}}]}}, {"charge": "−2", "formation_energy_eV": {"HSE06": 6.41, "HISS": 7.57, "r²SCAN": 4.55}, "in_HSE06": {"net_spin_moment_mu_B": 0, "atoms": [{"atom": "O268", "bonds_angstrom": {"Hf23": 2.014, "Hf26": 2.026, "Hf17": 2.219}, "bond_angles_degrees": [97.4, 102.3, 138.5], "iao_charge": -0.74}, {"atom": "Hf23", "bonds_angstrom": {"O268": 2.014, "O52": 2.058, "O82": 2.088, "O61": 2.139, "O69": 2.144, "O79": 2.241, "O77": 2.34}, "iao_charge": 1.53, "iao_charge_in_the_clean_stack": 1.55}, {"atom": "O59", "bonds_angstrom": {"Hf12": 2.028, "Hf17": 2.051, "Hf26": 2.247}, "bond_angles_degrees": [95.8, 110.2, 142.8], "iao_charge": -0.75, "iao_charge_in_the_clean_stack": -0.75}], "new_bonds_angstrom": {"Hf3–O91": 2.42, "Hf12–O59": 2.03, "Hf17–O268": 2.22, "Hf23–O268": 2.01, "Hf26–O268": 2.03}, "broken_bonds_angstrom": {"Hf23–O59": 3.49}, "largest_move_of_a_host_atom_angstrom": {"within 5 Å": 1.83, "beyond": 0.66}, "localised_orbitals": [{"eV": 0.72, "spin": "both", "filling": 1.0, "share_on_the_near_atoms": 0.76, "largest_shares": {"O59": 0.34, "O268": 0.3, "O90": 0.07}}], "included_correction_for_periodic_images_eV": 0.08, "near_atoms_angstrom": {"O52": [0.36, 0.21, 0.41], "Hf27": [1.51, -1.45, 0.1], "Hf23": [0.09, 2.12, -0.32], "O53": [-0.23, -2.24, -0.6], "Hf33": [-0.54, -0.02, 2.27], "O82": [0.46, 1.26, -2.19], "O79": [-1.41, 1.72, 1.3], "O70": [-2.21, -0.85, 1.12], "O89": [0.49, -1.77, 2.05], "O69": [-1.81, 1.9, -1.28], "O268": [2.1, 2.0, -0.42], "O76": [-2.53, -0.56, -1.5], "O64": [2.77, -0.45, -1.33], "Hf29": [-3.08, 0.86, 0.07], "Hf13": [-1.32, 0.53, -2.9], "Hf24": [-2.24, -2.44, -0.3], "O99": [-0.25, -1.24, -3.16], "Hf17": [2.44, 1.58, -2.57], "O61": [0.15, 3.8, 1.01], "O77": [-0.15, 4.05, -1.62], "Hf26": [3.71, 3.2, -0.13], "O59": [2.72, 3.56, -2.12], "Hf12": [1.31, 4.69, -3.04]}}, "change of HSE06's formation energy in a cell of twice the area, eV": -0.01, "higher_forms_without_the_electronic_search": {"HSE06": [{"eV_higher": 0.16, "net_spin_moment_mu_B": 0, "new_bonds_angstrom": {"Hf23–O268": 2.06, "Hf27–O268": 2.01, "Hf33–O268": 2.24, "Hf36–O52": 2.06}, "broken_bonds_angstrom": {"Hf27–O52": 3.38}}], "r²SCAN": [{"eV_higher": 0.15, "net_spin_moment_mu_B": 0, "new_bonds_angstrom": {"Hf23–O268": 2.16, "Hf33–O268": 2.09, "Hf36–O268": 2.06}}, {"eV_higher": 0.22, "net_spin_moment_mu_B": 0, "new_bonds_angstrom": {"Hf13–O52": 2.36, "Hf23–O268": 2.17, "Hf27–O268": 2.25, "Hf33–O268": 2.2, "Hf36–O268": 2.28}, "broken_bonds_angstrom": {"Hf33–O52": 3.08}}]}}], "to_add_to_HSE06's_formation_energies_eV": {"with O from monoclinic HfO₂ that is in equilibrium with the element Hf": 5.45}, "charges_tried_and_not_held": {"HISS": {"+1": "the charge or a change of bonds went elsewhere in the stack"}}, "agreement_of_the_functionals": {"formation_energies_of_one_sign": "4 of 5"}, "run_times": ["r²SCAN relaxation in our DFT code, 44 runs (267 to 268 atoms): 128 to 1,482 s each on 16 vCPUs (AMD EPYC, AMD EPYC 9755, Intel Xeon, Intel Xeon 6975P-C, Intel Xeon Platinum 8488C).", "search of the defect's forms with the learned potential PET-MAD, 2 runs (268 atoms): 352 to 609 s each on 16 vCPUs (AMD EPYC).", "r²SCAN single point with a search for lower states in our DFT code, 8 runs (267 to 268 atoms): 174 to 579 s each on 32 vCPUs (AMD EPYC, Intel Xeon).", "r²SCAN rough single points on the proposed forms in our DFT code, 7 runs (268 atoms): 206 to 671 s each on 16 vCPUs (AMD EPYC, AMD EPYC 9R45, Intel Xeon, Intel Xeon 6975P-C).", "relaxations with a learned potential, and not DFT, 10 runs (268 atoms): 10 to 22 s each on one shared H100.", "HSE06 relaxation in our DFT code, 11 runs (267 to 268 atoms): 357 to 2,079 s each on 32 vCPUs (AMD EPYC, AMD EPYC 9755, Intel Xeon).", "HSE06 single point with a search for lower states in our DFT code (267 atoms): 61 s on one H200.", "HSE06 relaxation in our DFT code, 7 runs (268 to 535 atoms): 54 to 176 s each on one H100.", "HSE06 single point with a search for lower states in our DFT code, 8 runs (268 atoms): 60 to 371 s each on one H100.", "HISS single point with a search for lower states in our DFT code, 5 runs (268 atoms): 76 to 83 s each on one H100.", "HISS single point with a search for lower states in our DFT code (267 atoms): 89 s on one H200.", "TASK single point with a search for lower states in our DFT code, 4 runs (268 atoms): 18 to 19 s each on one H100.", "TASK single point with a search for lower states in our DFT code (267 atoms): 20 s on one H200.", "TASK single point with a search for lower states in our DFT code (268 atoms): 330 s on 32 vCPUs (Intel Xeon)."]}